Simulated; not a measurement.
{"subject": "a clean grain boundary", "material": "HfO2 (monoclinic)", "boundary": "(212) twin boundary", "method": "Plane-wave PAW DFT in our DFT code, at 0 K, without vibrations or spin–orbit coupling. The cell is a periodic bicrystal of 240 atoms, with two equivalent boundaries about 16 Å apart. r²SCAN relaxed its atoms (to 0.01 eV/Å, from a shaken start in place of the program's test for saddles) and its third vector, with the other two held at r²SCAN's bulk lattice. The boundary's energy is the bicrystal's excess over the perfect crystal, on the same k-points in the plane. The work of separation is the energy to part one boundary into two faces in the same repeat, so it has no plastic work and no larger reconstruction. The faces are as the cut leaves them, and may keep part of the boundary. r²SCAN relaxed the faces on a coarser mesh, and their energy is on the bicrystal's. The values in HSE06 and PBEsol are single points on r²SCAN's structures, scaled evenly to each method's own bulk volume. The bicrystal's mesh has 5 k-points (3 in HSE06), a Gaussian smearing of 0.01 eV is extrapolated to none, and the smooth cutoff's middle is 540 eV in r²SCAN, 510 eV in HSE06 and 510 eV in PBEsol. The search for lower electronic states was on for these energies.", "search": "Potentials only proposed the structures. 2,077 trials, many with annealing, varied the grains' slide and the boundary's number of atoms, in one coincidence cell alone, at the crystal's own composition. Most ran on the learned potential NEP89, and the learned potential PET-MAD ranked the best. The first two searches, which were independent, ended on the same energy. r²SCAN relaxed 3 candidates, and this is the lowest that ended soundly, or the simplest within 0.003 J/m² plus 0.7% of it. The cut is the weakest that the potential found among 95 flat and wavy ones.", "lab_check": "Too few measurements could be compared to pass or fail our energies of oxides' boundaries. The mean error of r²SCAN was 0.83 J/m² for 2 loosely measured polycrystals, MgO and Al₂O₃ (45% of their size). Two or three ordered boundaries stood for each.", "our_tests": "These are of samples from all our crystals. Of 62 boundaries searched again, about three times as long and from other seeds, 4 fell by 3 to 5% in energy and no other by over 1%. In 30, grains 1.7 times as thick changed the energy by 1.3% on average (at most 6.5%), and the excess volume by 0.03 Å (10% of its mean). Relaxing 13 again, with no symmetry and the program's own tolerances and test for saddles, left 12 within 0.5%, while one grain of the other transformed. On six, VASP's r²SCAN was within 3% of our DFT code's in the work of separation, and in the energy within 4%, or 0.003 J/m² for a twin of 0.02.", "doubts": ["Its work of separation is an upper bound, as a larger repeat or a further search may find a weaker cut."], "geometry": {"relation": "The upper grain is the lower one turned by 180° about the boundary's normal.", "disorientation_deg": 144, "lower_grain's_directions": {"x": "[10-1]"}, "r²SCAN_lattice_constants_A": [5.113, 5.182, 5.295], "r²SCAN_beta_deg": 99.5, "space_group": "P2₁/c", "in_series": ["twins by 180° about the boundary's normal"]}, "boundary_energy_J_m2": {"r²SCAN": 1.548, "HSE06": 1.514, "PBEsol": 1.492}, "work_of_separation_J_m2": {"r²SCAN": 1.7, "HSE06": 1.48, "PBEsol": 1.57}, "agreement": "The methods agree on the sign of the boundary's energy, and span 4% of r²SCAN's value. The methods agree on the sign of the work of separation, and span 13% of r²SCAN's value.", "r²SCAN_plain_faces": {"about": "r²SCAN relaxed the perfect crystal's slab, 14 Å thick or more and in its smallest repeat, at the flat cut on this plane that the potential found weakest. Where the grains' planes differ, it's the mean of their two slabs. Those faces may be polar, and then lie far above the reconstructed ones that a real crystal would have. The work to those faces is the work of that cleaving less the boundary's energy.", "work_of_cleaving_the_perfect_crystal_J_m2": 3.81, "work_of_separation_to_those_faces_J_m2": 2.26}, "r²SCAN_form": {"about": "A bond joins unlike atoms within 2.81 Å, so any between like atoms go uncounted. An atom is disturbed if its nearest shells, of twelve or more atoms, lie, as a root mean square, over a tenth of the shortest bond from their places in either grain. A hole's radius is the distance from its middle to the nearest nucleus. Counts are for one boundary.", "excess_volume_A3_per_A2": 0.44, "repeat_in_coincidence_cells": 1, "repeat's_area_A2": 86.5, "the_boundary's_plane_is": "no mirror or glide plane", "disturbed_atoms_per_nm2": 49.7, "net_bonds_missing_per_nm2": 9.2, "bonds_cut_in_separation_per_nm2": 15.0, "shortest_distances_A": {"bicrystal": {"Hf–Hf": 3.21, "Hf–O": 1.93, "O–O": 2.46}, "bulk": {"Hf–Hf": 3.31, "Hf–O": 2.04, "O–O": 2.53}}, "roomiest_hole's_radius_A": {"bicrystal": 2.23, "bulk": 2.03}}, "r²SCAN_sites": {"about": "The 12 most disturbed of the boundary's unlike sites, and then the bulk's. The bulk's charges and moments are each element's mean.", "columns": ["element", "height_over_the_boundary_A", "in_each_repeat", "bonds", "shortest_bond_A", "mean_bond_A", "voronoi_volume_A3", "bader_charge_e"], "rows": [["O", -0.56, 1, 3, 2.02, 2.11, 13.4, -1.33], ["O", 0.23, 1, 3, 2.03, 2.11, 14.0, -1.35], ["Hf", 0.2, 1, 6, 1.96, 2.1, 9.6, 2.69], ["O", 0.18, 1, 3, 2.04, 2.09, 13.9, -1.34], ["Hf", -0.39, 1, 6, 2.06, 2.16, 10.6, 2.74], ["O", -0.6, 1, 4, 2.17, 2.22, 12.5, -1.4], ["Hf", 0.24, 1, 6, 2.04, 2.08, 9.8, 2.64], ["O", -1.39, 1, 3, 2.13, 2.17, 14.4, -1.38], ["O", 1.39, 1, 2, 1.93, 1.97, 14.8, -1.28], ["Hf", -1.2, 1, 6, 2.02, 2.11, 10.1, 2.67], ["Hf", -1.45, 1, 6, 2.03, 2.08, 9.7, 2.69], ["O", -0.91, 1, 3, 2.07, 2.15, 16.0, -1.37], ["Hf", "bulk", null, 7, 2.04, 2.15, 9.2, 2.73], ["O", "bulk", null, 4, 2.14, 2.2, 12.2, -1.36], ["O", "bulk", null, 3, 2.04, 2.08, 13.2, -1.36]]}, "band_edges_eV": {"about": "The bicrystal's levels are of its sampled k-points alone, which can miss their extremes by tenths of an eV, and a level within about 0.05 eV of an edge can't be told from it. The grains' edges are the perfect crystal's, aligned by the potentials at the atoms in their middles, and where the grains differ, the edge nearer to midgap is taken, and their offset alone narrows the cell's gap. A level beyond its edge, or a gap wider than the crystal's, comes from that sampling or the thin grains, and means only that no level was found in the gap there.", "r²SCAN": {"gap": 4.19, "the_perfect_crystal's_gap": 4.59, "highest_filled_level_over_the_valence_edge": -0.05, "lowest_empty_level_over_the_conduction_edge": 0.09, "upper_grain's_edges_over_the_lower's": 0.54}, "HSE06": {"gap": 5.26, "the_perfect_crystal's_gap": 5.71, "highest_filled_level_over_the_valence_edge": -0.07, "lowest_empty_level_over_the_conduction_edge": 0.06, "upper_grain's_edges_over_the_lower's": 0.58}, "PBEsol": {"gap": 3.69, "the_perfect_crystal's_gap": 3.97, "highest_filled_level_over_the_valence_edge": -0.08, "lowest_empty_level_over_the_conduction_edge": 0.16, "upper_grain's_edges_over_the_lower's": 0.51}}, "r²SCAN_other_forms": [{"repeat_in_coincidence_cells": 1, "boundary_energy_J_m2": 1.58, "excess_volume_A3_per_A2": 0.41}, {"repeat_in_coincidence_cells": 1, "boundary_energy_J_m2": 1.608, "excess_volume_A3_per_A2": 0.28}], "r²SCAN_structure": {"about": "The relaxed bicrystal, in Cartesian Å. One boundary lies at z = 16.43, and the other at about 0.", "cell": [[7.943, 0.0, 0.0], [-3.853, 10.895, 0.0], [-2.226, -5.228, 32.865]], "atoms": ["Hf -0.17 2.30 0.03", "O -2.83 9.26 0.20", "O 3.30 4.11 0.25", "O 6.45 3.80 0.56", "O 0.43 9.31 0.70", "Hf -1.29 10.41 0.84", "O -1.96 6.40 0.92", "O 4.05 1.02 1.03", "Hf 1.97 10.71 1.09", "O 1.52 5.82 1.39", "Hf 0.04 7.31 1.47", "O 1.14 2.94 1.57", "O -0.59 1.12 1.66", "Hf 4.64 7.89 1.69", "O 3.03 9.12 1.85", "O -1.55 8.71 2.32", "Hf 2.56 4.28 2.32", "Hf 5.93 4.70 2.54", "O 4.35 3.30 2.54", "O 4.10 5.94 2.56", "O 2.06 0.36 2.63", "O 5.31 -0.05 3.08", "O -0.60 6.07 3.11", "O 1.09 7.96 3.20", "Hf 3.90 1.42 3.23", "Hf 0.45 1.78 3.27", "O -0.90 3.28 3.49", "O 4.33 8.16 3.84", "O 2.24 2.73 3.88", "Hf 2.48 9.25 3.93", "O 2.09 5.27 4.17", "Hf -1.99 9.69 4.21", "O 0.02 -0.08 4.23", "O 5.35 4.87 4.59", "Hf 0.44 6.70 4.77", "Hf 3.90 6.26 4.79", "O 3.22 0.14 4.85", "O 4.98 2.01 4.89", "O -0.93 8.18 5.09", "O 2.26 7.67 5.45", "O 0.22 2.17 5.48", "Hf -1.58 3.34 5.53", "Hf 1.84 3.70 5.76", "O 5.91 -0.68 5.80", "O 0.04 4.86 5.80", "O -2.68 9.71 6.19", "O 3.24 5.03 6.40", "Hf -0.22 0.30 6.43", "O -3.00 6.92 6.44", "Hf 4.31 0.75 6.47", "O 2.93 2.23 6.71", "O 0.22 7.09 7.06", "O 6.14 1.71 7.10", "Hf -1.60 8.22 7.13", "Hf 1.82 8.61 7.35", "O -2.02 4.27 7.39", "O 3.86 -1.12 7.41", "O 1.19 3.76 7.79", "Hf -0.20 5.23 8.03", "O 7.06 -0.94 8.03", "O 0.88 0.94 8.04", "Hf 4.29 5.66 8.05", "O 2.91 7.13 8.29", "O 4.08 1.12 8.67", "O -1.83 6.63 8.69", "Hf 2.27 2.28 8.73", "Hf 5.69 2.67 8.95", "O -2.05 9.18 8.97", "O 3.87 3.81 9.01", "O 1.17 8.66 9.37", "Hf 3.63 -0.75 9.61", "O -0.85 3.97 9.64", "Hf 0.22 -0.30 9.65", "O 0.85 5.87 9.68", "O -1.18 1.18 9.88", "O 4.05 6.04 10.28", "O 2.03 0.68 10.28", "Hf 2.25 7.19 10.32", "Hf -2.27 7.56 10.55", "O -4.07 8.73 10.60", "O 1.83 3.23 10.63", "O 5.02 2.72 10.99", "O -0.89 8.89 11.19", "O 4.72 -0.14 11.23", "Hf 0.19 4.63 11.29", "Hf 3.65 4.19 11.31", "O -1.26 6.02 11.49", "O -0.02 0.08 11.85", "Hf -1.87 1.21 11.86", "O 2.00 5.63 11.91", "Hf 1.61 1.64 12.15", "O 1.85 8.16 12.19", "O -0.24 2.73 12.24", "O -2.95 7.62 12.59", "Hf -0.45 -1.78 12.80", "Hf 4.04 -1.42 12.85", "O 3.00 2.94 12.88", "O -3.25 4.83 12.97", "O 2.63 0.05 13.00", "O 5.88 -0.36 13.45", "O -0.01 4.96 13.52", "O -0.26 7.59 13.53", "Hf -1.84 6.19 13.54", "O -2.31 2.19 13.75", "Hf 1.53 6.62 13.75", "O 1.06 1.77 14.22", "Hf -0.55 3.01 14.39", "O 0.59 -1.12 14.41", "O 2.95 7.95 14.51", "Hf 4.05 3.58 14.60", "O 2.57 5.07 14.68", "Hf 2.12 0.19 14.99", "O 3.90 -1.02 15.04", "O -1.89 4.49 15.16", "Hf 5.38 0.49 15.23", "O 3.66 1.58 15.38", "O -2.36 7.10 15.52", "O 0.79 6.78 15.83", "O -1.03 1.64 15.88", "Hf 0.17 -2.30 16.04", "O 3.71 3.99 16.62", "Hf -1.04 5.82 16.63", "O -1.64 -0.86 16.66", "O 1.54 -0.80 16.67", "Hf 2.28 5.44 16.67", "O 0.52 4.47 17.05", "O 2.94 7.33 17.25", "Hf 4.84 -2.39 17.32", "O 0.94 1.83 17.55", "O -2.63 2.08 17.83", "O -0.54 7.25 17.98", "Hf -0.94 0.99 18.00", "O -2.14 5.15 18.10", "O 3.85 -0.85 18.17", "Hf 2.21 0.41 18.32", "Hf -3.47 3.63 18.59", "O 2.62 5.03 18.70", "O 0.49 -0.33 18.96", "Hf 1.00 3.49 18.97", "O 2.83 2.32 19.10", "O 0.80 -3.04 19.12", "O 5.47 -2.57 19.23", "O -0.52 2.31 19.58", "Hf -4.80 6.92 19.64", "O -2.03 0.22 19.69", "Hf -1.51 6.51 19.74", "O -0.04 5.06 19.87", "Hf 4.50 -1.04 20.32", "O 2.68 0.07 20.34", "O -3.28 5.56 20.37", "O -3.08 2.97 20.60", "Hf 0.97 -1.45 20.62", "O 2.86 -2.55 20.65", "O 1.61 3.41 21.00", "O -0.51 -2.65 21.24", "Hf -1.45 1.54 21.26", "O 2.01 6.27 21.27", "Hf 3.08 2.01 21.28", "O -0.03 0.13 21.56", "O -1.21 6.11 21.89", "O 4.70 0.60 21.90", "Hf 0.60 4.96 21.91", "Hf -2.85 4.58 22.17", "O 4.88 -1.94 22.20", "O -1.03 3.42 22.23", "O 1.62 -1.50 22.64", "O 3.69 3.26 22.85", "Hf 3.07 -2.91 22.85", "Hf -1.46 -3.37 22.90", "O 2.02 1.33 22.91", "O -3.90 6.08 23.12", "O 0.82 6.57 23.51", "O -1.22 1.19 23.51", "Hf 0.60 0.04 23.56", "Hf -2.83 -0.33 23.79", "O 1.03 4.02 23.80", "O -1.02 -1.49 23.85", "O -2.19 4.51 24.21", "Hf -0.78 3.06 24.43", "O 3.71 -1.66 24.44", "O 2.01 -3.57 24.50", "Hf 2.65 2.60 24.51", "O 4.06 1.16 24.73", "O -1.20 -3.73 25.10", "O 0.84 1.65 25.14", "Hf -3.25 6.00 25.15", "Hf 1.26 5.62 25.38", "O 3.08 4.47 25.43", "O 1.04 -0.91 25.44", "O -2.18 -0.42 25.82", "O -0.16 4.33 26.03", "Hf -0.76 -1.86 26.04", "Hf 2.65 -2.32 26.09", "O -1.83 2.40 26.10", "O 4.09 -3.73 26.31", "O 2.89 2.24 26.72", "O 0.84 -3.29 26.74", "Hf -3.23 1.09 26.78", "Hf 1.26 0.71 27.03", "O -2.84 5.07 27.04", "O 3.08 -0.44 27.05", "O 1.89 5.53 27.38", "Hf -1.21 3.66 27.66", "O -0.15 -0.60 27.67", "Hf -4.63 4.12 27.68", "O -1.71 -2.57 27.71", "O 0.26 2.26 27.95", "O 2.86 -2.67 28.29", "Hf 4.75 -3.78 28.32", "O -3.00 2.70 28.34", "O -2.80 0.11 28.58", "O -0.82 5.60 28.60", "Hf 1.21 -4.19 28.62", "O 1.91 0.61 29.07", "Hf 3.38 -0.84 29.20", "O -4.05 5.45 29.26", "Hf -1.28 -1.25 29.30", "O 2.39 3.35 29.37", "O 0.24 -2.66 29.71", "O 4.92 -2.19 29.82", "O -0.96 3.35 29.84", "Hf 0.86 2.18 29.97", "O 1.37 6.00 29.98", "O -0.76 0.64 30.25", "Hf -2.61 2.03 30.35", "Hf -0.35 5.25 30.62", "O 1.87 -4.38 30.77", "O -3.94 0.51 30.84", "Hf -5.14 4.68 30.95", "O 2.40 -1.58 30.97", "O -3.45 3.59 31.12", "O 0.93 3.84 31.39", "Hf 0.87 -2.84 31.63", "O -1.07 -1.67 31.69", "O 1.35 1.20 31.90", "Hf -0.41 0.23 32.27", "O 4.18 -4.43 32.28", "O -0.59 -4.37 32.28", "Hf 2.90 -0.16 32.31", "O -1.84 1.68 32.33"]}, "run_times": ["search for the boundary's low forms, on the learned potential NEP89 (in LAMMPS) and the learned potential PET-MAD, 2 runs: 2,354 to 2,475 s each on 16 vCPUs (AMD EPYC).", "r²SCAN relaxation of the bulk, in our DFT code (12 atoms): 27 s on 16 vCPUs (AMD EPYC).", "r²SCAN relaxation of one form of the boundary, with single points of it and of the perfect crystal, in our DFT code, 3 runs (228 to 240 atoms): 231 to 465 s each on 32 vCPUs (AMD EPYC, AMD EPYC 9755).", "r²SCAN single points of the bicrystal and the perfect crystal, in our DFT code, 3 runs (228 to 240 atoms): 661 to 1,266 s each on 32 vCPUs (AMD EPYC, AMD EPYC 9755).", "search for the weakest cut, on the learned potential PET-MAD (240 atoms): 469 s on 16 vCPUs (AMD EPYC).", "r²SCAN relaxation and single point of the cleaved cell, in our DFT code (240 atoms): 2,056 s on 32 vCPUs (AMD EPYC 9755).", "HSE06 relaxation of the bulk, in our DFT code (12 atoms): 187 s on 16 vCPUs (AMD EPYC).", "HSE06 single points of the bicrystal and the perfect crystal, in our DFT code (240 atoms): 173 s on one H100.", "HSE06 single point of the cleaved cell, in our DFT code (240 atoms): 159 s on one H100.", "PBEsol relaxation of the bulk, in our DFT code (12 atoms): 27 s on 16 vCPUs (AMD EPYC).", "PBEsol single points of the bicrystal and the perfect crystal, in our DFT code (240 atoms): 379 s on 32 vCPUs (AMD EPYC 9755).", "PBEsol single point of the cleaved cell, in our DFT code (240 atoms): 538 s on 32 vCPUs (Intel Xeon).", "search for the perfect crystal's weakest flat cut, on the learned potential PET-MAD (108 atoms): 180 s on 8 vCPUs (Intel Xeon).", "r²SCAN relaxation and single point of the cleaved cell, in our DFT code (108 atoms): 921 s on 16 vCPUs (Intel Xeon)."]}